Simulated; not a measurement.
{"formula": "Pb2VO2F5", "space_group": "P-1", "property": "phonon spectrum", "method": {"name": "harmonic phonons by finite displacements in r²SCAN", "program": "The DFT code for the forces and phonopy 4.13 for the interpolation, with our own scripts for the force constants and sums", "known_error": "In our tests of r²SCAN on insulators without moments, the highest optical frequency at Γ, without any longitudinal shift, was typically 1.3% from the measured one (91 crystals) and the entropy at 298 K 1.2% (62), with nine in ten within about 6 and 4%, but one soft polar mode was 30% too low."}, "notes": ["The force constants are from frozen waves at 8 distinct wavevectors, on a superlattice that is at least 11 Å across.", "The LO–TO splitting is from Born charges and ε∞ found by perturbation theory with r²SCAN.", "The optical frequencies at Γ are without the shift of the longitudinal modes.", "The sums over the modes are given whether or not the crystal survives to each temperature, and leave out anharmonicity and thermal expansion.", "An instability between the calculated wavevectors could be missed, as could a weak one to a uniform strain.", "The Debye temperature is that of a Debye spectrum with the same mean frequency, and can lie far from the usual one, which rests on the sound waves.", "The dispersion's lines are in the reciprocal axes of the conventional cell, and run from Γ up to the wave that doubles the primitive cell. A point with * is interpolated, which is least sure for the lowest branches, and can make a real mode imaginary. At ζ = 0 the longitudinal modes have their shift for that direction.", "Wavevectors q are in the reciprocal axes of the conventional cell.", "The vibrations are calculated without spin–orbit coupling, which can shift them with such heavy atoms.", "The remaining notes are on the crystal's structure and ground state.", "In our tests on thirteen oxides of pentavalent V, the gap in r²SCAN was from 13% narrower than the measured one to 30% wider, and more often wider."], "values": {"has_imaginary_modes": false, "highest_frequency_cm-1": 952, "optical_frequencies_at_gamma_cm-1": [48, 56, 56, 58, 58, 67, 76, 80, 88, 92, 99, 103, 105, 112, 117, 124, 124, 132, 142, 148, 163, 168, 173, 184, 190, 197, 204, 207, 220, 225, 240, 242, 248, 262, 265, 273, 297, 310, 318, 324, 340, 344, 350, 355, 363, 370, 378, 412, 415, 489, 505, 523, 538, 858, 869, 916, 930], "highest_longitudinal_frequency_at_gamma_cm-1": 952, "frequencies_at_zone_boundary_cm-1": {"q = (0, 0, 1/2)": [28, 40, 43, 50, 53, 58, 62, 63, 67, 71, 84, 87, 95, 97, 108, 109, 114, 119, 122, 136, 137, 142, 155, 161, 172, 179, 180, 184, 205, 206, 212, 222, 225, 234, 244, 251, 258, 268, 304, 309, 310, 318, 329, 340, 344, 354, 356, 368, 369, 378, 407, 420, 502, 508, 523, 583, 859, 880, 918, 934], "q = (1/2, 1/2, 1/2)": [29, 44, 45, 48, 52, 54, 60, 62, 67, 75, 83, 88, 91, 93, 103, 110, 115, 123, 133, 137, 138, 139, 150, 163, 184, 186, 192, 205, 208, 210, 216, 225, 226, 235, 236, 245, 260, 260, 272, 286, 312, 324, 326, 332, 344, 347, 354, 362, 370, 376, 413, 414, 501, 505, 527, 540, 882, 901, 925, 937], "q = (0, 1/2, 0)": [33, 36, 46, 46, 55, 58, 64, 75, 78, 80, 81, 87, 91, 106, 107, 108, 115, 116, 125, 131, 136, 143, 147, 160, 170, 183, 186, 198, 204, 210, 214, 219, 230, 236, 243, 255, 264, 278, 282, 302, 317, 319, 321, 335, 336, 352, 352, 364, 373, 378, 406, 412, 501, 527, 537, 561, 865, 869, 922, 937], "q = (1/2, 1/2, 0)": [33, 43, 44, 47, 48, 54, 57, 61, 65, 79, 88, 95, 97, 100, 106, 109, 119, 123, 126, 129, 129, 148, 152, 168, 180, 190, 191, 197, 208, 212, 214, 218, 229, 234, 235, 251, 251, 266, 268, 303, 312, 313, 327, 335, 344, 353, 354, 363, 367, 375, 405, 435, 488, 504, 527, 527, 882, 901, 935, 938], "q = (1/2, 0, 1/2)": [35, 42, 44, 45, 50, 51, 57, 63, 71, 77, 78, 91, 92, 97, 103, 106, 111, 115, 127, 136, 136, 141, 147, 157, 170, 183, 188, 194, 200, 208, 221, 225, 229, 229, 247, 251, 254, 271, 271, 292, 315, 324, 335, 340, 340, 355, 357, 365, 372, 376, 414, 418, 485, 502, 526, 540, 888, 888, 920, 940], "q = (0, 1/2, 1/2)": [41, 42, 46, 53, 54, 56, 61, 64, 72, 80, 84, 89, 94, 97, 106, 106, 114, 115, 124, 128, 140, 149, 156, 164, 171, 176, 182, 198, 198, 208, 217, 225, 226, 237, 248, 257, 260, 261, 286, 307, 309, 315, 325, 333, 343, 350, 362, 372, 372, 384, 402, 429, 483, 524, 530, 539, 868, 871, 916, 948], "q = (1/2, 0, 0)": [41, 43, 44, 48, 49, 51, 64, 67, 76, 76, 83, 92, 93, 98, 108, 108, 111, 113, 122, 128, 133, 143, 155, 157, 172, 182, 183, 198, 198, 208, 215, 225, 230, 238, 246, 253, 254, 258, 266, 303, 311, 320, 329, 338, 341, 351, 353, 364, 372, 375, 404, 424, 495, 512, 525, 542, 887, 892, 924, 937]}, "dispersion_cm-1": {"(ζ, 0, 0)": {"ζ = 0": [0, 0, 0, 48, 56, 56, 58, 59, 67, 79, 86, 88, 99, 100, 105, 112, 117, 124, 124, 129, 138, 142, 148, 164, 168, 175, 189, 196, 197, 204, 210, 220, 238, 242, 248, 258, 264, 265, 273, 299, 311, 318, 325, 344, 344, 353, 355, 370, 370, 378, 415, 415, 489, 517, 523, 538, 858, 905, 930, 941], "ζ = 1/4*": [26, 28, 43, 49, 51, 56, 61, 64, 68, 71, 85, 88, 94, 101, 106, 110, 114, 121, 124, 127, 136, 145, 147, 156, 172, 177, 189, 197, 201, 205, 215, 221, 230, 239, 248, 250, 260, 264, 271, 302, 308, 319, 325, 343, 346, 349, 358, 361, 371, 381, 409, 419, 492, 515, 523, 542, 871, 899, 929, 937], "ζ = 1/2": [41, 43, 44, 48, 49, 51, 64, 67, 76, 76, 83, 92, 93, 98, 108, 108, 111, 113, 122, 128, 133, 143, 155, 157, 172, 182, 183, 198, 198, 208, 215, 225, 230, 238, 246, 253, 254, 258, 266, 303, 311, 320, 329, 338, 341, 351, 353, 364, 372, 375, 404, 424, 495, 512, 525, 542, 887, 892, 924, 937]}, "(0, ζ, 0)": {"ζ = 0": [0, 0, 0, 48, 56, 57, 58, 67, 71, 76, 84, 88, 99, 102, 104, 105, 112, 117, 124, 125, 142, 143, 156, 166, 168, 184, 189, 190, 197, 204, 214, 220, 240, 242, 248, 259, 265, 266, 273, 301, 318, 318, 324, 340, 344, 351, 355, 370, 373, 378, 414, 415, 489, 523, 535, 567, 858, 874, 926, 930], "ζ = 1/4*": [19, 23, 43, 48, 54, 58, 60, 65, 73, 77, 81, 89, 96, 100, 108, 111, 112, 117, 122, 132, 137, 143, 151, 163, 168, 184, 188, 196, 199, 205, 215, 221, 233, 240, 245, 257, 264, 270, 281, 302, 314, 319, 323, 337, 344, 348, 355, 366, 374, 377, 408, 414, 496, 524, 537, 564, 861, 873, 923, 934], "ζ = 1/2": [33, 36, 46, 46, 55, 58, 64, 75, 78, 80, 81, 87, 91, 106, 107, 108, 115, 116, 125, 131, 136, 143, 147, 160, 170, 183, 186, 198, 204, 210, 214, 219, 230, 236, 243, 255, 264, 278, 282, 302, 317, 319, 321, 335, 336, 352, 352, 364, 373, 378, 406, 412, 501, 527, 537, 561, 865, 869, 922, 937]}, "(0, 0, ζ)": {"ζ = 0": [0, 0, 0, 48, 56, 58, 58, 59, 67, 76, 81, 88, 99, 103, 105, 112, 117, 123, 124, 129, 142, 144, 155, 164, 168, 175, 189, 194, 197, 204, 207, 220, 230, 241, 242, 248, 265, 273, 290, 303, 312, 318, 337, 341, 344, 355, 362, 369, 370, 378, 412, 415, 489, 517, 523, 583, 858, 880, 921, 930], "ζ = 1/4*": [15, 25, 39, 48, 53, 57, 59, 62, 66, 74, 80, 90, 99, 100, 105, 112, 117, 120, 124, 129, 141, 144, 155, 163, 172, 174, 187, 188, 199, 206, 210, 222, 230, 235, 244, 250, 261, 271, 296, 306, 312, 318, 334, 340, 345, 354, 358, 368, 369, 378, 407, 420, 494, 514, 523, 583, 858, 880, 919, 932], "ζ = 1/2": [28, 40, 43, 50, 53, 58, 62, 63, 67, 71, 84, 87, 95, 97, 108, 109, 114, 119, 122, 136, 137, 142, 155, 161, 172, 179, 180, 184, 205, 206, 212, 222, 225, 234, 244, 251, 258, 268, 304, 309, 310, 318, 329, 340, 344, 354, 356, 368, 369, 378, 407, 420, 502, 508, 523, 583, 859, 880, 918, 934]}}, "density_of_states": {"bin_width_cm-1": 50, "percent_of_modes": [7, 16, 14, 10, 12, 7, 10, 8, 3, 2, 4, 1, 0, 0, 0, 0, 0, 3, 4, 0]}, "mean_frequency_cm-1": 264, "mean_frequency_by_element_cm-1": {"Pb": 74, "V": 379, "O": 416, "F": 256}, "debye_temperature_of_the_mean_frequency_K": 506, "widest_gap_cm-1": 258, "branch_groups": [{"branches": 50, "range_cm-1": [0, 385], "kinetic_energy_percent": {"F": 54, "Pb": 24, "O": 15}}, {"branches": 2, "range_cm-1": [402, 435], "kinetic_energy_percent": {"O": 60, "F": 31}}, {"branches": 4, "range_cm-1": [483, 600], "kinetic_energy_percent": {"F": 64, "V": 30}}, {"branches": 4, "range_cm-1": [858, 952], "kinetic_energy_percent": {"O": 74, "V": 25}}], "zero_point_energy_meV_per_atom": 49.1, "vibrational_free_energy_meV_per_atom": {"50 K": 48, "100 K": 45, "200 K": 28, "298 K": 2, "600 K": -116, "1000 K": -330}, "vibrational_entropy_J_per_K_mol_atoms": {"50 K": 4.1, "100 K": 10.4, "200 K": 21.2, "298 K": 29.2, "600 K": 45.0, "1000 K": 57.3}, "isochoric_heat_capacity_J_per_K_mol_atoms": {"50 K": 6.4, "100 K": 12.3, "200 K": 18.5, "298 K": 21.1, "600 K": 23.7, "1000 K": 24.5}, "isochoric_specific_heat_at_298_K_J_per_g_K": 0.357, "mean_on_site_force_constant_N_per_m": {"Pb": 93, "V": 666, "O": 249, "F": 90}, "rms_displacement_along_one_axis_at_298_K_Å": {"Pb": 0.119, "V": 0.103, "O": 0.14, "F": 0.134}, "rms_displacement_along_one_axis_at_0_K_Å": {"Pb": 0.037, "V": 0.043, "O": 0.069, "F": 0.068}, "rms_displacement_by_axis_at_298_K_Å": {"Pb": {"a": 0.121, "b": 0.116, "c": 0.116}, "V": {"a": 0.107, "b": 0.102, "c": 0.099}, "O": {"a": 0.135, "b": 0.142, "c": 0.143}, "F": {"a": 0.144, "b": 0.129, "c": 0.128}}}, "structure": {"cell": {"a": 5.738, "b": 7.319, "c": 8.232, "alpha": 100.53, "beta": 109.45, "gamma": 109.98}, "sites": [["Pb", "2i", 0.0133, 0.241, 0.3899], ["Pb", "2i", 0.2976, 0.7892, 0.2382], ["V", "2i", 0.3907, 0.3091, 0.0929], ["O", "2i", 0.0855, 0.2336, 0.0904], ["O", "2i", 0.4697, 0.8236, 0.8021], ["F", "2i", 0.1405, 0.5981, 0.4105], ["F", "2i", 0.2678, 0.015, 0.4959], ["F", "2i", 0.2715, 0.149, 0.851], ["F", "2i", 0.2863, 0.5225, 0.9563], ["F", "2i", 0.452, 0.4489, 0.703]], "relaxed_in": "r²SCAN", "starting_structure": "a measured one from the Crystallography Open Database"}, "ground_state": {"method": "r²SCAN", "program": "dft", "energy_above_hull_meV_per_atom": 0, "magnetic_order": "none"}, "notes_on_the_results": {"notes": ["The zone's boundary is listed only where a wave doubles the cell. The softest mode there has 92% of its kinetic energy on Pb. Pb moves furthest."]}, "run_times": {"this_property": ["r²SCAN single point, 271 runs: from 8 s (20 atoms, 64 k-points) to 88 s (40 atoms, 32 k-points) on 16 vCPUs, summing to 2.4 h.", "r²SCAN DFPT permittivity and Born charges with their ground state (20 atoms, 60 k-points, further k-points of its own for the field's response): 16 s on 16 vCPUs (AMD EPYC).", "phonopy, phonon spectrum and thermal properties from given force constants (20 atoms): 26 s on 4 vCPUs (Intel Xeon).", "phonopy, phonon density of states from given force constants (20 atoms): 11 s on 4 vCPUs (Intel Xeon).", "phonopy, phonon dispersion from given force constants (20 atoms): 2 s on 4 vCPUs (Intel Xeon).", "Together these used 38 vCPU-hours."]}}